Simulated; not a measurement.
{"formula": "KCdBO3", "space_group": "P6_3/mmc", "property": "effective masses", "method": {"name": "r²SCAN without spin–orbit coupling or phonons, as the bare bands' conductivity masses, averaged over each edge's carriers at 300 K", "program": "The DFT code and BoltzTraP2 26.3.1", "known_error": "In our tests against HSE06 with spin–orbit coupling, r²SCAN's mean masses were 8% off for the electrons of 12 semiconductors and 13% off for the holes of nine, which were mostly too light."}, "notes": ["A carrier's mass is the harmonic mean over directions.", "The distance to the next band is the least at one k-point, among the states within 0.1 eV of the edge.", "The remaining notes are on the crystal's structure and ground state.", "The gap in r²SCAN is typically 20 to 30% too narrow, by our tests."], "structure": {"cell": {"a": 5.42, "c": 6.132}, "sites": [["K", "2c", "1/3", "2/3", 0.25], ["Cd", "2a", 0, 0, 0], ["B", "2d", "1/3", "2/3", 0.75], ["O", "6h", 0.8143, 0.6286, 0.25]], "relaxed_in": "r²SCAN", "starting_structure": "a calculated one from the Alexandria database"}, "values": {"electron_mass_mₑ": 0.48, "electron_masses_by_direction_mₑ": {"in the ab plane": 0.5, "along c": 0.44}, "electron_density_of_states_mass_mₑ": 0.47, "effective_density_of_conduction_states_at_300_K_per_cm3": 8.1e+18, "conduction_bottom_at": "Γ", "distance_to_the_next_conduction_band_eV": 1.6, "hole_mass_mₑ": 1.7, "hole_masses_by_direction_mₑ": {"in the ab plane": 1.2, "along c": 12}, "hole_density_of_states_mass_mₑ": 2.4, "effective_density_of_valence_states_at_300_K_per_cm3": 9.1e+19, "valence_top_at": "Γ", "distance_to_the_next_valence_band_eV": 0.0}, "ground_state": {"method": "r²SCAN", "program": "dft", "energy_above_hull_meV_per_atom": 40, "magnetic_order": "none"}, "run_times": {"this_property": ["r²SCAN single point with band energies, 3 runs (12 atoms, 100 k-points): from 17 s (bands at 68 k-points) to 20 s (bands at 40 k-points) on 4 vCPUs (Intel Xeon), summing to 56 s.", "r²SCAN single point with band energies, 2 runs (12 atoms, 100 k-points, bands at 320 k-points): 11 to 17 s each on 16 vCPUs (Intel Xeon).", "BoltzTraP2, band interpolation and Boltzmann transport (12 atoms, 3 bands, 118 irreducible k-points): 3 s on 4 vCPUs (AMD EPYC).", "Together these used 11 vCPU-minutes."]}}